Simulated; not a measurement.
{"formula": "Cs6Br2ClF3", "space_group": "C2/m", "property": "band gap", "method": {"name": "HSE06, without phonons or spin–orbit coupling, but for the values that name the coupling", "program": "dft"}, "notes": ["The change that spin–orbit coupling makes to the gap is from HSE06 made self-consistent with it."], "values": {"band_gap_eV": 5.74, "gap_type": "direct", "valence_top_at": "Γ", "conduction_bottom_at": "Γ", "least_direct_gap_eV": 5.74, "band_gap_with_spin_orbit_eV": 5.61, "least_direct_gap_with_spin_orbit_eV": 5.61}, "structure": {"cell": {"a": 20.236, "b": 4.523, "c": 9.334, "beta": 105.75}, "sites": [["Cs", "4i", 0.1539, 0, 0.6133], ["Cs", "4i", 0.1756, 0, 0.0527], ["Cs", "4i", 0.489, 0, 0.2695], ["Br", "4i", 0.3327, 0, 0.6657], ["Cl", "2a", 0, 0, 0], ["F", "2c", 0, 0, 0.5], ["F", "4i", 0.3334, 0, 0.1646]], "relaxed_in": "r²SCAN+rVV10", "starting_structure": "a calculated one from the Alexandria database"}, "ground_state": {"method": "r²SCAN+rVV10", "program": "dft", "energy_above_hull_meV_per_atom": 56, "band_gap_eV": 5.04, "magnetic_order": "none"}, "notes_on_the_results": {"on_the_method": {"known_error": "In our tests on ten ionic halides to which it gave 4 to 6 eV, HSE06 was 1.1 to 2.6 eV narrower than the measured band gap."}}, "run_times": {"this_property": ["HSE06 single point with band energies (12 atoms, 15 k-points, bands at 6 k-points): 20 s on 16 vCPUs (Intel Xeon).", "r²SCAN+SOC single point with band energies (12 atoms, 15 k-points, with a search for the band edges over many further k-points): 21 s on 16 vCPUs (Intel Xeon).", "HSE06+SOC single point (12 atoms, 15 k-points): 66 s on 16 vCPUs (Intel Xeon).", "r²SCAN single point, 2 runs (12 atoms): 12 s (24 k-points) and 26 s (96 k-points) on 4 vCPUs (Intel Xeon).", "r²SCAN single point with band energies (12 atoms, 24 k-points, bands at 74 k-points): 14 s on 16 vCPUs (Intel Xeon).", "r²SCAN single point with band energies (12 atoms, 24 k-points, bands at 5 k-points): 10 s on 4 vCPUs (Intel Xeon).", "Together these used 35 vCPU-minutes."]}}